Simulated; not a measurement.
{"formula": "PbCO3", "space_group": "Pnma", "property": "point defect", "of": {"defect": "Mn on Pb's site"}, "method": {"name": "r²SCAN supercell at one k-point, searched from several starting structures in PBEsol, corrected for its size, and set against HSE06's band edges", "program": "VASP 6.6.1, with our DFT code for the band edges and the permittivity, and pydefect 0.10.1 for the correction", "known_error": "Twenty-nine levels of Ti to Cu, nearly all in tetrahedral semiconductors, were 0.2 eV from measured ones on average, but both in gaps of over 3.5 eV were 0.8 too high; formation energies were 0.5 eV off for Schottky and Frenkel pairs, nearly all in halides, and a like calculation of neutral oxygen vacancies was 0.8 eV off."}, "notes": ["Charges from +5 to −1 were calculated, in a supercell of 80 atoms whose images lie 10.5 Å apart. There, at one mean-value k-point, away from Γ, VASP relaxed 44 defect structures with PBEsol, and then, with r²SCAN, the best at each charge that the defect held. A relaxation stops, often at its first step in the second functional, once it is predicted to gain under 4 meV more in the first or 8 meV in the second, and that gain is counted. One that runs out of steps may have up to 50 meV left. The size correction (after Kumagai and Oba) uses a static permittivity of 20 to 34 by axis.", "The band edges are HSE06's, by our DFT code, 4.6 eV apart. Aligned by the mean electrostatic potential, HSE06's valence-band top lies 0.52 eV below r²SCAN's, and its conduction-band bottom 0.30 eV above r²SCAN's, whose gap is 3.81 eV with the supercell's settings. These values leave out spin–orbit coupling, which narrows the ground state's gap by 0.27 eV. Unless it is said below, a deep level stays put while those edges move, so its depth changes by that edge's shift.", "Only the nearest neighbours are listed, so longer bonds may be left out.", "The remaining notes are on the crystal's structure and ground state.", "The gap in r²SCAN is typically 20 to 30% too narrow, by our tests.", "With spin–orbit coupling a gap in r²SCAN is usually too narrow, so it needn't be nearer the real one than the gap without."], "caution": "Some of these results are doubtful; see the notes after them.", "structure": {"cell": {"a": 6.094, "b": 5.189, "c": 8.529}, "sites": [["Pb", "4c", 0.2459, 0.25, 0.0831], ["C", "4c", 0.0886, 0.25, 0.7397], ["O", "4c", 0.097, 0.25, 0.5888], ["O", "8d", 0.0906, 0.0351, 0.8155]], "relaxed_in": "r²SCAN", "starting_structure": "a calculated one from the Materials Project"}, "values": {"stable_charges": null, "transition_levels": null, "formation_energy_with_fermi_level_at_valence_band_top_eV": null, "formation_energy_with_fermi_level_in_mid_gap_eV": null}, "ground_state": {"method": "r²SCAN", "program": "our DFT code", "energy_above_hull_meV_per_atom": 0, "magnetic_order": "none"}, "notes_on_the_results": {"notes": ["The defect's levels aren't settled, since at a charge of +5 the whole cell rearranged. Started from the same rearrangement, the perfect supercell gains nothing that matters in PBEsol, so the rearrangement is the defect's own, and reaches too far for this cell.", "The study goes on without counting those runs of the defect, so none of the numbers below is settled. As the Fermi level rises through the gap, the defect's charge goes from +2 to +1, then 0. (+2/+1) lies 1.14 eV above the valence-band top and 3.48 eV below the conduction-band bottom. (+1/0) lies 1.80 eV above the valence-band top and 2.83 eV below the conduction-band bottom.", "At a charge of +2, with three unpaired electrons and 94% of the atoms' spin on one Mn, it has 6 O at 1.87 to 1.97 Å and 3 C at 2.38 to 2.92 Å, where Pb had 9 O at 2.59 to 2.77 Å and 3 C at 3.09 Å (of which 3 O are now 3.18 to 3.49 Å away), and lies 0.6 Å off the site, and 2 O atoms have moved 1.4 Å towards the defect's site. At a charge of +1, with four unpaired electrons and 94% of the atoms' spin on one Mn, it has 6 O at 1.90 to 2.50 Å and 3 C at 2.39 to 2.93 Å, where Pb had 9 O at 2.59 to 2.77 Å and 3 C at 3.09 Å (of which 3 O are now 3.20 to 3.33 Å away), and lies 0.5 Å off the site, and 2 O atoms have moved 1.2 Å towards the defect's site. At a charge of 0, with five unpaired electrons and 97% of the atoms' spin on one Mn, it has 6 O at 2.17 to 2.43 Å and 3 C at 2.72 to 3.04 Å, where Pb had 9 O at 2.59 to 2.77 Å and 3 C at 3.09 Å (of which 3 O are now 2.93 to 3.16 Å away), and lies 0.4 Å off the site, and one O atom has moved 0.8 Å towards the defect's site.", "Formation energy, not settled: 0.81 eV with the Fermi level in mid-gap (−2.14 eV at the valence-band top and 0.81 eV at the conduction-band bottom), under the conditions of growth that favour the defect most, with chemical potentials, counted from the elements at 0 K, of −3.20 eV for Mn and −1.96 eV for Pb, in equilibrium with solid MnCO₃ from the Materials Project. Where the energy is below zero, the defect would form until it had moved the Fermi level.", "At a charge of +1 the defect can capture an electron from the conduction-band bottom, which frees 2.83 eV. Its luminescence isn't settled, since its levels aren't, so these numbers are only for information. The atoms then move, by 7.2 amu^½ Å in mass-weighted distance, and give 1.88 eV to phonons, so the emission peaks at 0.95 eV. Of that relaxation, 0.42 eV is the correction for the cell's size, mostly for the ions' polarisation beyond it. The motion and its forces are only those within the cell. By the forces that set off that motion, the phonons' mean energy is 65 meV, and so the Huang–Rhys factor is 29. That makes the band 0.82 eV wide at half its height in the cold, and 0.89 eV at 300 K. The two states' parabolas cross 0.12 eV up, which is the classical barrier to capture without light. Any error in HSE06's gap passes into these energies.", "At a charge of +5 and +3 at least one starting structure didn't settle, or rearranged the whole cell, and is left out. Where Mn has a partly filled d or f shell, its levels are less sure, since r²SCAN misplaces such a shell. At a charge of −1 a state with four unpaired electrons lay lowest in PBEsol, but had some of its charge in a band. So the one that was kept, with two unpaired electrons, may be an excited state, and that charge more stable than it seems.", "These further numbers aren't settled. Another state at a charge of +5 isn't counted, since the whole cell rearranged. If it is counted, then by r²SCAN's own states, at +5, +4, +3, +2, +1, 0 and −1, (+5/+2) lies 0.38 eV above the valence-band top.", "The remaining notes are on the crystal's structure and ground state.", "The crystal's relaxation began in space group P2_1/c with 20 atoms in the primitive cell, and ended within 0.03 Å of the higher symmetry of space group Pnma."]}, "run_times": {"this_property": ["Our DFT code, r²SCAN single point, 2 runs (20 atoms): 13 s (36 k-points) and 24 s (144 k-points) on 4 vCPUs (AMD EPYC).", "Our DFT code, HSE06 single point with band energies (20 atoms, 24 k-points, bands at 1 k-point): 44 s on 16 vCPUs (AMD EPYC).", "Our DFT code, r²SCAN single point with band energies (20 atoms, 90 k-points, bands at 4 k-points): 19 s on 4 vCPUs (AMD EPYC).", "Our DFT code, r²SCAN DFPT Γ-point phonons, permittivity and Born charges with their ground state (20 atoms, 36 k-points, further k-points of its own for the field's response): 36 s on 16 vCPUs (AMD EPYC).", "pydefect, finite-size charge corrections, 51 runs: 2 to 4 s each on 4 vCPUs, summing to 2.1 min.", "Its runs, timed or not, include those on the perfect crystal, and any on an element, but not those behind its hull of competing phases."]}}